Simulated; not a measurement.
{"formula": "GaPSe2S2", "space_group": "P222", "property": "band gap", "method": {"name": "HSE06, without phonons or spin–orbit coupling, but for the values that name the coupling", "program": "dft", "known_error": "In our tests on 150 semiconductors to which it gave 1 to 4 eV, HSE06 missed the measured gap by 0.3 eV on average, and was up to about 1 eV too narrow in ionic ones."}, "notes": ["Coordinates of k are in the reciprocal axes of the conventional cell."], "values": {"band_gap_eV": 2.57, "gap_type": "indirect", "valence_top_at": "zone-boundary point k = (0.5, 0, 0)", "conduction_bottom_at": "zone-boundary point k = (0.5, 0.5, 0)", "least_direct_gap_eV": 2.82, "least_direct_gap_at": "zone-boundary point k = (0.5, 0.5, 0)", "band_gap_with_spin_orbit_eV": 2.58}, "structure": {"cell": {"a": 5.777, "b": 6.03, "c": 9.221}, "sites": [["Ga", "1a", 0, 0, 0], ["Ga", "1f", 0.5, 0, 0.5], ["P", "1b", 0.5, 0, 0], ["P", "1h", 0.5, 0.5, 0.5], ["Se", "4u", 0.2748, 0.2729, 0.3729], ["S", "4u", 0.2764, 0.1969, 0.8806]], "relaxed_in": "r²SCAN+rVV10", "starting_structure": "a calculated one, made by putting other elements into a structure from the Materials Project or the Crystallography Open Database and relaxing it with the learned potential PET-OMat"}, "ground_state": {"method": "r²SCAN+rVV10", "program": "dft", "energy_above_hull_meV_per_atom": 54, "band_gap_eV": 1.87, "magnetic_order": "none"}, "notes_on_the_results": {"notes": ["The gap with spin–orbit coupling is HSE06's, plus the 0.01 eV that the coupling adds to the gap in r²SCAN on this structure."]}, "run_times": {"this_property": ["HSE06 single point with band energies (12 atoms, 32 k-points, bands at 1 k-point): 21 s on 16 vCPUs (AMD EPYC).", "r²SCAN single point, 2 runs (12 atoms): 26 s (120 k-points) and 37 s (36 k-points) on 4 vCPUs.", "r²SCAN single point with band energies, 2 runs (12 atoms, 36 k-points): 20 s (bands at 73 k-points) and 22 s (bands at 27 k-points) on 4 vCPUs (Intel Xeon).", "r²SCAN+SOC single point with band energies (12 atoms, 36 k-points, with a search for the band edges over many further k-points): 46 s on 16 vCPUs (AMD EPYC).", "Together these used 25 vCPU-minutes.", "Of these, the runs added for a study of the band edges with spin–orbit coupling (methods run: r²SCAN, r²SCAN+SOC) used 19 vCPU-minutes.", "A calculation may also rest on runs that weren't added for it."]}}